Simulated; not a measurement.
{"formula": "NaPb2PuBr8", "space_group": "P-1", "property": "Bader charges", "method": {"name": "r²SCAN+U (U = 1 eV on Pu), with Bader's analysis of the density", "program": "our DFT code", "known_error": "In our tests on over 100 crystals, our DFT code's and VASP's mean charges of an element differed by 0.01 e in the median, and by about 0.3 e at most, in perchlorates, where our DFT code's match a calculation with all the electrons."}, "notes": ["Sites are numbered by element in the order of the structure's list, and are given only where an element's atoms differ by 0.05 e or more.", "A Bader charge is not an oxidation state: in a salt it's usually smaller, and in an alloy it also counts how the atoms share the space.", "Our own script averages the atoms' charges, and gives any maximum of the density on a bond between two like atoms of a non-metal or metalloid to those atoms.", "The values leave out spin–orbit coupling.", "The remaining notes are on the crystal's structure and ground state.", "Without spin–orbit coupling, the gap in r²SCAN+U of a compound of Pb, Bi or Po can be far wider than the real one, as it is in PbTe and Bi₂Te₃.", "With spin–orbit coupling a gap in r²SCAN+U is usually too narrow, so it needn't be nearer the real one than the gap without.", "r²SCAN+U can choose the wrong magnetic order, or give one to a crystal that really has none."], "caution": "The crystal's structure or ground state is in some doubt; see the notes after the results.", "values": {"mean_charges_e": {"Na": 0.89, "Pb": 1.24, "Pu": 1.97, "Br": -0.67}, "charges_of_unlike_sites_e": {"Br1": -0.69, "Br2": -0.69, "Br3": -0.66, "Br4": -0.63}, "mean_basin_volumes_Å3": {"Na": 10.1, "Pb": 25.9, "Pu": 21.8, "Br": 42.2}}, "structure": {"cell": {"a": 6.756, "b": 7.118, "c": 8.93, "alpha": 89.88, "beta": 90.15, "gamma": 89.51}, "sites": [["Na", "1a", 0, 0, 0], ["Pb", "2i", 0.5004, 0.5002, 0.2405], ["Pu", "1b", 0, 0, 0.5], ["Br", "2i", 0.2373, 0.8494, 0.2567], ["Br", "2i", 0.2366, 0.8514, 0.7434], ["Br", "2i", 0.2398, 0.3344, 0.4995], ["Br", "2i", 0.2567, 0.3415, 0.0001]], "relaxed_in": "r²SCAN+U (U = 1 eV on Pu)", "starting_structure": "a calculated one from the Alexandria database"}, "ground_state": {"method": "r²SCAN+U", "program": "our DFT code", "energy_above_hull_meV_per_atom": 21, "magnetic_order": "ferromagnetic", "kind_of_order_is_decided_in_this_method": false}, "notes_on_the_results": {"notes": ["The remaining notes are on the crystal's structure and ground state.", "The crystal's structure is within 0.1 Å of space group P2/m.", "The ground state's moments on plutonium are the spins alone, without the orbital moments that spin–orbit coupling brings. The real moments on plutonium, and their order, may be quite different, or they may vanish.", "The magnetic order is undecided, since the lowest states are too close to rank with confidence."]}, "run_times": {"this_property": ["Our DFT code, r²SCAN+U single point with Bader charges (12 atoms, 96 k-points, spin-polarised): 82 s on 16 vCPUs (Intel Xeon)."]}}